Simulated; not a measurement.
{"formula": "AuZr2O2", "space_group": "I4/mmm", "property": "optical response and colour of a metal", "method": {"name": "r²SCAN", "program": "dft", "known_error": "In our tests on 21 metals, its reflectance near 633 nm missed the measured one by 4 percentage points in the median, but by 19 to 28 in copper, TiN and AuAl₂, and in an earlier test by 38 in VN."}, "notes": ["The spectrum is that of independent particles, without local fields or spin–orbit coupling. The free electrons' damping isn't calculated, but taken as 0.1 eV. The transitions between bands are smeared by 0.1 eV, and their lifetimes, which would smooth peaks and dips, are left out.", "r²SCAN puts the filled d bands of Au too high, so any transitions from them begin too low, in a true metal by some tenths of an eV.", "The lowest plasmon is taken as the first energy at which ε₁ rises through zero with an ε₂ under 2, or under 5 if that zero is sharp. The strongest peak of energy loss can lie far higher."], "structure": {"cell": {"a": 3.752, "c": 10.575}, "sites": [["Au", "2a", 0, 0, 0], ["Zr", "4e", 0, 0, 0.3519], ["O", "4d", 0, 0.5, 0.25]], "relaxed_in": "r²SCAN", "starting_structure": "a calculated one from the Alexandria database"}, "values": {"unscreened_plasma_energy_of_free_electrons_eV": 4.1, "least_unscreened_plasma_energy_over_polarisations_eV": 2.51, "polarisation_of_plasmon_and_onset": "across c", "lowest_plasmon_eV": 2.67, "interband_onset_eV": null, "width_of_clear_window_above_plasmon_eV": 0.0, "reflectance_percent": {"450 nm": 18, "550 nm": 42, "633 nm": 50, "650 nm": 52}, "permittivity_at_633_nm": {"ε1": -3.2, "ε2": 5.7}, "dip_in_reflectance": {"wavelength_nm": 450, "reflectance_percent": 18}, "interband_ε2": {"0.5 eV": 20, "0.75 eV": 17, "1 eV": 20, "1.25 eV": 24, "1.5 eV": 12, "2 eV": 5.2, "3 eV": 3.8, "5 eV": 11}, "plasmonic_quality_−ε1/ε2_at_633_nm": 0.57, "colour_CIELAB": {"L*": 71, "a*": -1, "b*": 28, "C*": 28}, "sunlight_absorbed_by_an_opaque_piece_percent": 49, "daylight_through_a_10_nm_film_percent": 59, "width_of_hyperbolic_range_eV": 0.0, "absorption_of_a_small_sphere_in_water_um2_per_um3": {"400 to 700 nm": 30, "700 to 1350 nm": 7.5}, "mean_interband_ε2_from_800_to_2500_nm": 19}, "ground_state": {"method": "r²SCAN", "program": "dft", "energy_above_hull_meV_per_atom": 117, "magnetic_order": "none"}, "notes_on_the_results": {"notes": ["A reflectance is a flat surface's at normal incidence, and the colour is that of its mirror reflection in daylight. They and ε are means over polarisations. The film is free-standing, and the sunlight is AM1.5G. The sphere is far smaller than the wavelength, and a value for a range is a mean over photon energy. The dip is the lowest clear local minimum from 390 to 750 nm, and its place is only rough.", "The crystal is so anisotropic that the film is calculated from the whole tensor of ε, and not from its mean. The film's value is the daylight that passes through flat grains which are much wider than the wavelength, averaged over all their orientations, for unpolarised light that falls face on. A single crystal 10 nm thick would pass 54 to 65%, depending on its orientation. A film whose grains are far smaller than its thickness would pass 60%, by Bruggeman's effective medium. We haven't tested either model of the grains against a measured film, and grains of a size between them can give a value outside both.", "The free electrons' plasma energy is 4.10 eV (4.7 across c and 2.5 along c). The plasmon is given for light polarised across c, where the crystal conducts best. With the transitions between bands, the lowest plasmon lies at 2.67 eV, where that polarisation's ε₁ rises through zero and ε₂, with the free electrons' part, is 2.1. With such a loss a zero counts only if its width is under a fifth of its energy, and this one's width is 0.38 eV. By axis, the lowest plasmons are: 2.67 eV across c and 7.03 eV (a zero at 0.95 eV is too damped) along c.", "Up to 8 eV, the mean ε₂ of the transitions between bands has local peaks of 25 at 1.2 eV and 13 at 4.8 eV. For light polarised across c, the ε₂ of the transitions between bands is already over 1 at 0.3 eV, the lowest energy that is looked at, so no onset is given. It is over 1 at the plasmon, so no clear window, in which it would stay under 1, opens there.", "At 633 nm, by axis, ε is −6.3 + 5.9i across c and 2.9 + 5.2i along c. Depending on the polarisation, it reflects 63% across c and 24% along c, a contrast of 39 points.", "Between 0.5 and 5 eV, a small sphere of it in water absorbs with its most prominent peak at 2.45 eV, where its cross-section for each volume is 48 μm² per μm³ and ε is −2.1 + 3.2i for the polarisation that absorbs most. The sphere's plasmon needs ε₁ near −3.5 and a small ε₂.", "From 0.96 eV to 2.67 eV, ε₁ is negative for one polarisation and positive for another, and that is the widest of several such stretches. But to count as hyperbolic it has to be larger in size than ε₂ in both, and no such range is 0.05 eV wide. Within that stretch it comes nearest at 2.10 eV, where ε is −4.9 + 5.0i across c and 3.9 + 4.0i along c."]}, "run_times": {"this_property": ["r²SCAN single point with independent-particle optics (5 atoms, 800 k-points, 400-point k-mesh for the optics, 64 bands, k·p interpolation between the k-points): 26 s on 4 vCPUs (AMD EPYC)."]}}